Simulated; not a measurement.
{"conductor": "TiSi2 (C54)", "space_group": "Fddd (70)", "shape": "a free-standing (001) film", "atoms_in_the_bare_cut's_repeat": "Ti14Si28", "cover_on_the_upper_face": "H", "nominal_thickness_nm_at_r²SCAN's_lattice": 2.98, "series": ["The (001) films of TiSi2 (C54), with H on the upper face", "Covers on the 2.98 nm (001) film of TiSi2 (C54)"], "about": "The ballistic conductance counts the channels that are open along the current, with the atoms at rest. It's the most that this perfect periodic structure could pass, with ideal contacts, and isn't a resistivity: a real line conducts far less once it's longer than a mean free path, and roughness can scatter its surface's states most.", "method": "Plane-wave PAW DFT in VASP, in r²SCAN, PBEsol and RPBE, at 450 eV, with the datasets H, Si and Ti_pv, about 13 Å of vacuum and no dipole correction. The structure is r²SCAN's, and in PBEsol and RPBE it's scaled evenly to that method's own bulk volume, without being relaxed again. The self-consistent run, which gives the work function, has a Gaussian smearing of 0.06 eV, and k-points that span 60 Å or more. In its fixed potential we took the bands and their slopes at 240 k-points in r²SCAN. Our own script then continued each level linearly across its cell of that mesh, found the chemical potential at 300 K, and averaged the number of open channels over the electrons' energies. The bulk's values are calculated likewise, along the same direction. The nominal thickness is that of a layer that holds the conductor's atoms at the bulk's mean volume for an atom. The adsorption energy is over the bare film and half of a molecule of H2, at 0 K and with no zero-point energy, so a negative one binds. 1 fΩ m² is 10⁻¹⁵ Ω m², and one quantum is 77.5 µS.", "structure_found_by": "It's a flat cut through the crystal. It keeps r²SCAN's bulk lattice along its plane, in the shortest repeat. PBEsol relaxed all its atoms, both as cut and from a shaken start with no symmetry. The shaken one ended no lower, to within 11 meV, so r²SCAN then relaxed the other. Longer repeats and other packings weren't searched, so it needn't be the lowest form, and a real film might reconstruct or break up. One H atom in each repeat was then set on the upper face at 6 places in turn, and the whole film was shaken and relaxed in PBEsol. Those ended up to 0.61 eV apart, and r²SCAN relaxed the lowest, in any symmetry that it nearly had and that cost it no energy. It did the same for the next that was over 0.02 eV higher, and this is the lower of the two. Other coverages, other orders and starts beneath the face weren't tried. The cover has one atom in each repeat of the bare film, or 5.1 per nm². It's perfectly ordered, so it changes the bands but scatters nothing. Its atoms lie 4.8 Å apart, in rows that are 4.1 Å apart and run at 0° to [1-10] and 60° to [100]. r²SCAN's relaxation has 0.1 eV of smearing, and k-points that span 40 Å or more. With those it also tried a start with parallel moments and one with mixed signs. No moment of 0.1 μB stayed that lowers the cell by 3 meV, so the final runs start with no spin.", "tests": "Our sums gave free electrons' exact conductance within 1% in one, two and three dimensions, but they can miscount at a node or a small gap, usually upwards, unless the mesh there is very fine. Several metals' bulk conductances are within about 1% of those that a second code, our DFT code, gave by another method, and CoSi's and CuAl2's within 3%. A finer mesh moved most tested bulks' by at most about 1%. In seven films, of Cu, Ru, Mo, NiAl, MoP, CoSi and NbAs, a cutoff of 600 eV, 5 Å more vacuum, denser k-points or a finer mesh for the bands moved r²SCAN's conductance by at most 1.1%, its excess energy by 0.4% and its work function by 0.03 eV (0.7%). ", "lab_check": "The conductance hasn't been checked against measurements. The work functions missed our check, on 24 clean faces of ten elements, in films of 1.5 nm or more, against Derry, Kern and Worth's recommended values (as arXiv:1902.07811 quotes them). On average r²SCAN's were 0.28 eV (5.9%) off, PBEsol's 0.20 eV (4.2%) and RPBE's 0.41 eV (8.7%), mostly too low, where our mark was 5%. Their changes between faces were 38 to 43% off, against a mark of 35%, though about 89% had the right sign.", "results": {"r²SCAN": {"ballistic_conductance_along": {"[1-10]": {"in_quanta_of_2e2_over_h_per_nm_of_width": 17.5, "per_area_of_the_cross_section_per_fOhm_m2": 0.454, "the_bulk's_per_fOhm_m2": 0.622, "over_the_bulk's": 0.731, "over_the_bare_film's": 0.969, "quanta_with_the_chemical_potential_shifted_by_eV": {"-0.2": 19.7, "-0.1": 18.6, "+0.1": 16.9, "+0.2": 17.4}, "conductivity_over_the_bulk's_if_all_states_had_one_lifetime": 0.541}, "[100]": {"in_quanta_of_2e2_over_h_per_nm_of_width": 20.7, "per_area_of_the_cross_section_per_fOhm_m2": 0.538, "the_bulk's_per_fOhm_m2": 0.669, "over_the_bulk's": 0.804, "over_the_bare_film's": 0.988, "quanta_with_the_chemical_potential_shifted_by_eV": {"-0.2": 23.8, "-0.1": 22.5, "+0.1": 19.5, "+0.2": 19.4}, "conductivity_over_the_bulk's_if_all_states_had_one_lifetime": 0.638}}, "density_of_states_at_the_chemical_potential_per_eV_and_atom_of_the_conductor": 0.386, "the_bulk's_density_of_states": 0.356, "mean_of_the_two_faces'_work_functions_eV": 3.76, "adsorption_energy_eV_per_atom": -0.14}, "PBEsol": {"lengths_scaled_by": 0.9958, "ballistic_conductance_along": {"[1-10]": {"in_quanta_of_2e2_over_h_per_nm_of_width": 17.4, "per_area_of_the_cross_section_per_fOhm_m2": 0.455, "the_bulk's_per_fOhm_m2": 0.624, "over_the_bulk's": 0.728, "over_the_bare_film's": 0.965, "quanta_with_the_chemical_potential_shifted_by_eV": {"-0.2": 19.8, "-0.1": 18.6, "+0.1": 16.8, "+0.2": 17.3}, "conductivity_over_the_bulk's_if_all_states_had_one_lifetime": 0.535}, "[100]": {"in_quanta_of_2e2_over_h_per_nm_of_width": 20.7, "per_area_of_the_cross_section_per_fOhm_m2": 0.54, "the_bulk's_per_fOhm_m2": 0.672, "over_the_bulk's": 0.803, "over_the_bare_film's": 0.988, "quanta_with_the_chemical_potential_shifted_by_eV": {"-0.2": 24.1, "-0.1": 22.7, "+0.1": 19.3, "+0.2": 19.0}, "conductivity_over_the_bulk's_if_all_states_had_one_lifetime": 0.632}}, "density_of_states_at_the_chemical_potential_per_eV_and_atom_of_the_conductor": 0.413, "the_bulk's_density_of_states": 0.38, "mean_of_the_two_faces'_work_functions_eV": 3.84, "adsorption_energy_eV_per_atom": -0.23}, "RPBE": {"lengths_scaled_by": 1.0101, "ballistic_conductance_along": {"[1-10]": {"in_quanta_of_2e2_over_h_per_nm_of_width": 17.6, "per_area_of_the_cross_section_per_fOhm_m2": 0.451, "the_bulk's_per_fOhm_m2": 0.613, "over_the_bulk's": 0.736, "over_the_bare_film's": 0.963, "quanta_with_the_chemical_potential_shifted_by_eV": {"-0.2": 19.7, "-0.1": 18.6, "+0.1": 17.1, "+0.2": 17.6}, "conductivity_over_the_bulk's_if_all_states_had_one_lifetime": 0.54}, "[100]": {"in_quanta_of_2e2_over_h_per_nm_of_width": 20.9, "per_area_of_the_cross_section_per_fOhm_m2": 0.537, "the_bulk's_per_fOhm_m2": 0.661, "over_the_bulk's": 0.812, "over_the_bare_film's": 0.984, "quanta_with_the_chemical_potential_shifted_by_eV": {"-0.2": 24.0, "-0.1": 22.5, "+0.1": 19.8, "+0.2": 19.8}, "conductivity_over_the_bulk's_if_all_states_had_one_lifetime": 0.64}}, "density_of_states_at_the_chemical_potential_per_eV_and_atom_of_the_conductor": 0.44, "the_bulk's_density_of_states": 0.397, "mean_of_the_two_faces'_work_functions_eV": 3.68, "adsorption_energy_eV_per_atom": -0.02}}, "agreement_on_the_conductance_per_area": {"[1-10]": {"range_across_methods_as_percent_of_their_mean": 1, "it_is": "below the bulk's in every method"}, "[100]": {"range_across_methods_as_percent_of_their_mean": 1, "it_is": "below the bulk's in every method"}}, "inside_the_film": {"about": "In r²SCAN. The shares of the conductance along [1-10] weigh each state by its projections on the atoms' spheres, which favour d orbitals.", "layers": 14, "spacings_of_the_top_layers_in_the_bulk_and_here_A": [[2.131, 2.133], [2.131, 2.142], [2.131, 2.131]], "the_cover": {"atoms_per_nm2": 5.1, "height_over_the_conductor's_highest_atom_A": 1.15, "bonds_within_1.25_times_its_shortest_A": {"Si": [1.65], "Ti": [1.99]}, "percent_of_the_conductance": 0.1}, "percent_of_the_conductance_by_layer_from_the_top": [["TiSi2", 8.6], ["TiSi2", 6.1], ["TiSi2", 6.3], ["TiSi2", 6.9], ["TiSi2", 7.3], ["TiSi2", 7.5], ["TiSi2", 7.3], ["TiSi2", 7.2], ["TiSi2", 7.1], ["TiSi2", 6.5], ["TiSi2", 6.3], ["TiSi2", 6.4], ["TiSi2", 6.1], ["TiSi2", 10.4]], "surface_states": {"about": "States with over three quarters of their weight within 5 Å of the outermost atoms. We haven't tested which of them are topological.", "percent_of_the_conductance": 4, "percent_of_the_atoms_that_lie_there": 37}}, "structure_in_r²SCAN": {"repeat_A": [[4.7607, 0.0, 0.0], [-2.3597, 4.1347, 0.0]], "currents'_directions": {"[1-10]": [1.0, 0.0, 0.0], "[100]": [0.502, 0.865, 0.0]}, "atoms_A": [["Si", 4.844, -5.467, 7.502], ["Si", 4.635, -2.78, 7.502], ["Ti", 2.359, -4.123, 7.485], ["Si", 5.9, -4.787, 9.632], ["Si", 3.578, -3.456, 9.633], ["Ti", 3.539, -6.189, 9.583], ["Si", 5.976, -3.436, 11.759], ["Si", 3.508, -4.806, 11.759], ["Ti", 5.922, -6.188, 11.757], ["Si", 2.339, -2.719, 13.885], ["Si", 7.144, -5.515, 13.885], ["Ti", 4.741, -4.117, 13.878], ["Si", 4.771, -5.509, 16.013], ["Si", 4.721, -2.722, 16.013], ["Ti", 2.366, -4.115, 16.01], ["Si", 5.901, -4.781, 18.144], ["Si", 3.59, -3.439, 18.143], ["Ti", 3.544, -6.177, 18.143], ["Si", 5.976, -3.437, 20.275], ["Si", 3.526, -4.779, 20.276], ["Ti", 5.931, -6.175, 20.277], ["Si", 2.346, -2.706, 22.408], ["Si", 7.154, -5.498, 22.408], ["Ti", 4.749, -4.102, 22.408], ["Si", 4.779, -5.497, 24.539], ["Si", 4.731, -2.704, 24.539], ["Ti", 2.375, -4.101, 24.541], ["Si", 5.908, -4.769, 26.671], ["Si", 3.599, -3.422, 26.672], ["Ti", 3.554, -6.163, 26.67], ["Si", 5.982, -3.427, 28.797], ["Si", 3.532, -4.763, 28.799], ["Ti", 5.935, -6.163, 28.805], ["Si", 2.337, -2.702, 30.924], ["Si", 7.16, -5.483, 30.944], ["Ti", 4.755, -4.095, 30.925], ["Si", 4.726, -5.492, 33.05], ["Si", 4.719, -2.706, 33.066], ["Ti", 2.347, -4.083, 33.103], ["Si", 5.878, -4.957, 35.116], ["Si", 3.552, -3.384, 35.293], ["Ti", 3.541, -6.255, 35.208], ["H", 0.05, 1.062, 36.448]]}, "run_times": ["r²SCAN relaxation of a bulk crystal, in VASP, 2 runs (6 atoms): 101 to 345 s each on 16 vCPUs (AMD EPYC).", "r²SCAN bands of a bulk crystal, in VASP (6 atoms): 865 s on 32 vCPUs (AMD EPYC).", "PBEsol relaxation of a bulk crystal, in VASP, 2 runs (6 atoms): 52 to 232 s each on 16 vCPUs (AMD EPYC).", "PBEsol bands of a bulk crystal, in VASP (6 atoms): 338 s on 32 vCPUs (Intel Xeon).", "RPBE relaxation of a bulk crystal, in VASP, 2 runs (6 atoms): 48 to 154 s each on 16 vCPUs (AMD EPYC).", "RPBE bands of a bulk crystal, in VASP (6 atoms): 447 s on 32 vCPUs (AMD EPYC).", "PBEsol relaxation of a film, in VASP, 10 runs (42 to 43 atoms): 499 to 7,430 s each on 32 vCPUs (AMD EPYC, Intel Xeon).", "r²SCAN relaxation of a film, in VASP, 3 runs (42 to 43 atoms): 7,951 to 18,735 s each on 32 vCPUs (AMD EPYC, Intel Xeon).", "r²SCAN single point of a film, in VASP, 7 runs (42 to 43 atoms): 3,759 to 16,596 s each on 32 vCPUs (AMD EPYC, Intel Xeon).", "r²SCAN bands of a film, in VASP, 2 runs (42 to 43 atoms): 10,685 to 20,759 s each on 32 vCPUs (AMD EPYC).", "r²SCAN single point of a bulk crystal, in VASP (6 atoms): 268 s on 16 vCPUs (Intel Xeon).", "PBEsol bands of a film, in VASP, 2 runs (42 to 43 atoms): 4,017 to 9,903 s each on 32 vCPUs (AMD EPYC).", "PBEsol single point of a bulk crystal, in VASP (6 atoms): 182 s on 16 vCPUs (AMD EPYC).", "RPBE bands of a film, in VASP, 2 runs (42 to 43 atoms): 4,923 to 9,714 s each on 32 vCPUs (AMD EPYC, Intel Xeon).", "RPBE single point of a bulk crystal, in VASP (6 atoms): 209 s on 16 vCPUs (AMD EPYC).", "PBEsol relaxation of a film, in VASP, which ended unfinished (43 atoms): 8,858 s on 32 vCPUs (AMD EPYC).", "r²SCAN relaxation of a molecule, in VASP, 2 runs (2 atoms): 26 to 31 s each on 16 vCPUs (AMD EPYC).", "r²SCAN single point of a molecule, in VASP (2 atoms): 12 s on 16 vCPUs (AMD EPYC).", "PBEsol single point of a film, in VASP (42 atoms): 1,782 s on 32 vCPUs (AMD EPYC).", "PBEsol relaxation of a molecule, in VASP, 2 runs (2 atoms): 6 to 11 s each on 16 vCPUs (AMD EPYC, Intel Xeon).", "PBEsol single point of a molecule, in VASP (2 atoms): 7 s on 16 vCPUs (AMD EPYC).", "RPBE single point of a film, in VASP (42 atoms): 2,797 s on 32 vCPUs (AMD EPYC).", "RPBE relaxation of a molecule, in VASP, 2 runs (2 atoms): 6 to 25 s each on 16 vCPUs (AMD EPYC).", "RPBE single point of a molecule, in VASP (2 atoms): 8 s on 16 vCPUs (AMD EPYC)."]}